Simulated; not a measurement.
{"formula": "TaAl3", "space_group": "I4/mmm", "property": "relaxed structure and ground state", "method": {"name": "BEEF-vdW", "program": "VASP 6.6.1", "in_general": "The crystal is relaxed with density functional theory in VASP, a plane-wave PAW code, using BEEF-vdW, a nonlocal van der Waals functional that was trained on molecules, solids and surfaces, with spin. DFT starts from a learned potential's guess (PET-MAD or PET-OMat) where that lies near the starting structure, and from the starting structure too where the guess goes far. A few collinear magnetic orders are tried wherever a moment survives, and the relaxation keeps the starting symmetry unless such an order lowers it. All this is at 0 K, for perfectly ordered crystals, without zero-point energy, spin–orbit coupling or a Hubbard U. VASP gives the energies, forces and stresses, and our own optimiser moves the atoms and the cell, with the stress corrected for the finite cutoff."}, "structure": {"cell": {"a": 3.856, "c": 8.554}, "sites": [["Ta", "2a", 0, 0, 0], ["Al", "2b", 0, 0, 0.5], ["Al", "4d", 0, 0.5, 0.25]], "relaxed_in": "BEEF-vdW", "starting_structure": "a measured one from the Crystallography Open Database", "before_relaxation": {"space_group": "I4/mmm", "cell": {"a": 3.841, "c": 8.54}, "sites": [["Ta", "2a", 0, 0, 0], ["Al", "2b", 0, 0, 0.5], ["Al", "4d", 0, 0.5, 0.25]]}}, "values": {"volume_Å3_per_atom": 15.9, "density_g_per_cm3": 6.84, "formation_energy_eV_per_atom": -0.325, "band_gap_eV": 0.0, "magnetic_order": "none"}, "measured": ["Measured at an unlisted temperature: a = 3.841 Å and c = 8.540 Å (Condron et al., Inorganic Chemistry, 2003; COD 4312726). The relaxed volume is 0.9% larger."], "notes_on_the_results": {"notes": ["Relaxed TaAl₃: space group I4/mmm, 4 atoms in the primitive cell, 15.90 Å³ per atom, 6.84 g/cm³", "Neighbours: Ta has 12 Al (4 at 2.73 and 8 at 2.88 Å) [cuboctahedron]. Al1 has 4 Ta at 2.73 Å and 8 Al at 2.88 Å [cuboctahedron]. Al2 has 8 Al (4 at 2.73 and 4 at 2.88 Å) and 4 Ta at 2.88 Å [cuboctahedron]. The shortest Ta–Ta distance is 3.86 Å.", "Formation energy: −0.325 eV per atom, from bcc Ta (space group Im-3m) and fcc Al (space group Fm-3m).", "Magnetism: no moments survive from a start with parallel spins.", "Band gap (BEEF-vdW): none, as the valence and conduction bands overlap, by at least 0.49 eV. The density of states at the Fermi level, averaged over about 0.1 eV, is 0.18 per eV per atom."]}, "run_times": {"this_calculation": ["VASP, BEEF-vdW single point (4 atoms, 75 k-points, spin-polarised, light settings): 12 s on 16 vCPUs (AMD EPYC).", "The learned potential PET-OMat, finite-difference Hessian to precondition DFT's relaxation, 2 runs (4 atoms): 7 to 11 s each on 4 vCPUs.", "VASP, BEEF-vdW relaxation, 2 runs (4 atoms, 3 steps): 41 s (288 k-points) and 2.2 min (2,025 k-points) on 16 vCPUs (AMD EPYC).", "VASP, BEEF-vdW single point with band energies (4 atoms, 800 k-points, bands at 730 k-points): 73 s on 16 vCPUs (AMD EPYC).", "Together these used 71 vCPU-minutes."]}}